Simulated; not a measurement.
{"formula": "Cu2AlBSe4", "space_group": "I-4", "property": "surface energy and band edges", "of": {"face": "(1 1 0)", "terminations": ["CuBSe2, with Se at 1.71 Å beneath it as cut", "Se, with CuAl at 0.21 Å beneath it as cut"]}, "method": {"name": "r²SCAN on a slab, with HSE06 for the band edges that are marked so", "program": "dft", "known_error": "In our tests on ten faces, ionisation energies were on average 0.4 eV off in HSE06 and 0.8 in r²SCAN, and up to 1.1 and 1.7 too low (MgO), and seven faces' affinities 0.3 and 0.4 eV off on average, and up to 0.9 and 1.2; the surface energy is untested."}, "notes": ["The band edges are the crystal's own, and leave out the face's states in the gap, which either side may hold.", "The cut breaks 5.0 Cu–Se (2.38 to 2.44 Å), 2.5 Al–Se (2.40 Å) and 2.5 B–Se (2.09 Å) bonds per nm², for the two new faces together.", "The slab's two sides differ, so its energy and stress are their means, and any pair of numbers is in the order of the terminations.", "The slab is bare and stoichiometric. A learned potential (PET-OMat) chose its cut and starting positions, from which r²SCAN relaxed it, with its middle held. A reconstruction may have been missed.", "The remaining notes are on the crystal's structure and ground state.", "r²SCAN puts Cu's and Ag's filled d levels too high, so such a compound's gap is typically 0.6 to 1.1 eV too narrow, and can close."], "structure": {"cell": {"a": 5.424, "c": 10.442}, "sites": [["Cu", "2a", 0, 0, 0], ["Cu", "2c", 0, 0.5, 0.25], ["Al", "2b", 0, 0, 0.5], ["B", "2d", 0, 0.5, 0.75], ["Se", "8g", 0.222, 0.2754, 0.8645]], "relaxed_in": "r²SCAN", "starting_structure": "a calculated one from the Open Quantum Materials Database", "slab": {"atoms": 40, "thickness_A": 19.2, "surface_cell": {"a": 6.48, "b": 6.48, "gamma": 107.4}}}, "values": {"mean_surface_energy_J_per_m2": 0.39, "ionisation_energy_eV": [5.23, 5.22], "electron_affinity_eV": [3.4, 3.39], "ionisation_energy_hse06_eV": [5.79, 5.82], "electron_affinity_hse06_eV": [3.16, 3.18], "empty_surface_states_below_conduction_bottom_eV": 0.67, "mean_tensile_surface_stress_averaged_over_directions_N_per_m": 0.8, "outer_atoms_move_out_from_slab_middle_A": [{"Se": {"least": 0.07, "greatest": 0.33}, "Cu": -0.5, "B": -0.49}, {"Se": 0.36}]}, "ground_state": {"method": "r²SCAN", "program": "dft", "energy_above_hull_meV_per_atom": 35, "magnetic_order": "none"}, "notes_on_the_results": {"notes": ["Relaxing forms new Cu–Al bonds of 2.64 Å."]}, "run_times": {"this_property": ["The learned potential PET-OMat, first guess at the structure, which DFT may not use (8 atoms): 8 s on 4 vCPUs (AMD EPYC).", "The learned potential PET-OMat, screening and relaxations of candidate slabs, 3 runs (at most 128 atoms): from 57 s (1 face) to 5.4 min (14 faces) on 16 vCPUs (AMD EPYC), summing to 8.0 min.", "r²SCAN single point, 12 runs: from 15 s (24 atoms, 16 k-points, cell with vacuum) to 3.1 min (72 atoms, 40 k-points, cell with vacuum) on 16 vCPUs (AMD EPYC), summing to 9.9 min.", "r²SCAN single point, 6 runs: from 13 s (24 atoms, 4 k-points, cell with vacuum) to 31 s (8 atoms, 216 k-points) on 4 vCPUs (AMD EPYC), summing to 1.9 min.", "r²SCAN relaxation in a fixed cell, 6 runs (cell with vacuum): from 18 s (24 atoms, 9 k-points, 6 steps) to 1.8 min (72 atoms, 10 k-points, 6 steps) on 16 vCPUs (AMD EPYC), summing to 4.2 min.", "r²SCAN single point with band energies, 3 runs (cell with vacuum): from 63 s (40 atoms, 16 k-points, bands at 29 k-points) to 3.4 min (72 atoms, 12 k-points, bands at 22 k-points) on 16 vCPUs (AMD EPYC), summing to 5.6 min.", "r²SCAN single point with band energies, 2 runs (8 atoms, bands at 1 k-point): 8 s (75 k-points) and 9 s (4×4×4 k-mesh) on 4 vCPUs (AMD EPYC).", "HSE06 single point with band energies (8 atoms, 75 k-points, bands at 3 k-points): 20 s on 16 vCPUs (AMD EPYC).", "HSE06 single point, 3 runs (cell with vacuum): from 30 s (24 atoms, 4 k-points) to 3.5 min (48 atoms, 6 k-points) on 16 vCPUs (AMD EPYC), summing to 4.7 min.", "Together these used 8.9 vCPU-hours.", "These runs were for 3 cuts of its faces together."]}}